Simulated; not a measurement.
{"formula": "RuRhGaSi", "space_group": "F-43m", "property": "Mössbauer parameters", "of": {"nucleus": "99Ru"}, "method": {"name": "r²SCAN", "program": "dft", "known_error": "In our tests its isomer shifts missed 11 measured ones by 0.06 mm/s on average, of a range of 1.9."}, "notes": ["The parameters are for atoms at rest. Velocities are for the γ ray of 89.4 keV.", "The isomer shift is against Ru metal, from the density at the nucleus by a straight line that is fitted to the measured shifts of 11 sites. Four of those are complex ions, which we calculated in salts of our own choice."], "values": {"sites": {"Ru": {"isomer_shift_mm_per_s": -0.58, "quadrupole_coupling_mm_per_s": 0}}}, "structure": {"cell": {"a": 5.92}, "sites": [["Ru", "4a", 0, 0, 0], ["Rh", "4b", 0.5, 0.5, 0.5], ["Ga", "4c", 0.25, 0.25, 0.25], ["Si", "4d", 0.75, 0.75, 0.75]], "relaxed_in": "r²SCAN", "starting_structure": "a calculated one from the Alexandria database"}, "ground_state": {"method": "r²SCAN", "program": "dft", "energy_above_hull_meV_per_atom": 88, "magnetic_order": "none"}, "notes_on_the_results": {"notes": ["By Löwdin's projections, Ru's d orbitals hold 7.61 electrons. These counts move charge from anions to cations, so they compare only between sites with like neighbours, and to about 0.03 electron."]}, "run_times": {"this_property": ["r²SCAN single point with electric field gradients, 2 runs (4 atoms): 21 s (20×20×20 k-mesh) and 40 s (27×27×27 k-mesh) on 4 vCPUs (Intel Xeon).", "r²SCAN single point (4 atoms, 16×16×16 k-mesh): 16 s on 4 vCPUs (Intel Xeon).", "Together these used 5.1 vCPU-minutes."]}}